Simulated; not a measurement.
{"formula": "HgBiAs", "space_group": "P3m1", "property": "electric field gradients and quadrupole couplings", "method": {"name": "r²SCAN+rVV10", "program": "dft", "known_error": "These runs use's own PAW data, which differ from the ground state's."}, "notes": ["Spin–orbit coupling is left out, which can move the gradients at and beside Hg and Bi. In our tests it moved some heavy elements' by next to nothing, and Bi's in Bi₂Se₃ by over half.", "We haven't compared a gradient at Hg with measurement, so the known error doesn't cover it."], "caution": "Some of these results are doubtful; see the notes after them.", "structure": {"cell": {"a": 4.116, "c": 5.602}, "sites": [["Hg", "1a", 0, 0, 0], ["Bi", "1b", "1/3", "2/3", 0.3952], ["As", "1c", "2/3", "1/3", 0.6705]], "relaxed_in": "r²SCAN+rVV10", "starting_structure": "a calculated one from the Alexandria database"}, "values": {"sites": {"Hg": {"Vzz_1e21_V_per_m2": -6.55, "asymmetry": 0.0, "isotope": "201Hg", "quadrupole_coupling_size_MHz": 61.3, "highest_NQR_line_MHz": 30.6}, "Bi": {"Vzz_1e21_V_per_m2": -6.59, "asymmetry": 0.0, "Vzz_axis": "along c", "isotope": "209Bi", "quadrupole_coupling_size_MHz": 67.2, "highest_NQR_line_MHz": 11.2}, "As": {"Vzz_1e21_V_per_m2": -0.12, "asymmetry": 0.0, "isotope": "75As", "quadrupole_coupling_size_MHz": 0.924, "highest_NQR_line_MHz": 0.462}}}, "ground_state": {"method": "r²SCAN+rVV10", "program": "dft", "energy_above_hull_meV_per_atom": 84, "magnetic_order": "none"}, "notes_on_the_results": {"notes": ["The gradients are for atoms at rest. Vzz is the tensor's principal value of largest size. A coupling is the size of eQVzz/h, for the isotope's tabulated quadrupole moment Q (Stone, IAEA, INDC(NDS)-0833, 2021, and for Bi arXiv:2503.19488).", "By Löwdin's projections in the DFT code, Bi's p orbital along the axis of Vzz holds 1.06 electrons, and the two across it 0.97 each on average. These counts move charge from anions to cations, so they compare only between sites with like neighbours, and to about 0.03 electron. In our tests an imbalance of under 0.2 electron followed the gradient poorly.", "At Hg and As, a coarser mesh of k-points may change the gradient by up to a quarter, or by 0.04 × 10²¹ V/m² where it is small."]}, "run_times": {"this_property": ["r²SCAN+rVV10 single point with electric field gradients (3 atoms, 13,122 k-points): 89 s on 4 vCPUs (Intel Xeon).", "r²SCAN+rVV10 single point with electric field gradients on a coarser k-mesh as a check (3 atoms, 6,000 k-points): 70 s on 4 vCPUs (Intel Xeon).", "r²SCAN+rVV10 single point (3 atoms, 3,072 k-points): 37 s on 4 vCPUs (Intel Xeon).", "Together these used 13 vCPU-minutes."]}}